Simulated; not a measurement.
{"formula": "Mn2Pd5In", "space_group": "Pbam", "property": "magnetic ground state among collinear orders", "method": {"name": "r²SCAN", "program": "dft", "known_error": "On metals of V to Ni other than oxides and halides in our tests, it told rightly whether a magnet has a net moment or is an antiferromagnet in 82 of 96, made strong magnets' net moments 14% too large on average, and gave moments to 13 of 22 that have no magnetic order. Its competing phases and elements may have used any of our builds. Put on one zero, their energies agreed within 0.13 meV per atom in nine of ten, but about one magnetic run in fifty ended in another state."}, "notes": ["The moments are spins alone, and a site's is that within a sphere whose radius is about 0.4 of its atom's shortest bond.", "A label such as Pd1 counts that element's sites, in the structure's order.", "The polarisation is averaged over about 0.1 eV.", "Moments that are too large can reverse the polarisation's sign, as they do in iron.", "In our tests r²SCAN made most magnetic metals' net moments too large, a few by over half. A weak moment can be several times too large, and even a large one may not be real."], "caution": "Some of these results are doubtful; see the notes after them.", "values": {"magnetic_order": "ferromagnetic", "kind_of_order_is_decided_in_this_method": true, "net_moment_μB_per_formula_unit": 9.33, "magnetisation_T": 0.88, "site_moments_μB": {"Mn": 4.2, "Pd1": 0.16, "Pd2": 0.15, "Pd3": 0.18, "In": -0.03}, "spin_polarisation_at_fermi_level_percent": 53, "list_of_orders": [{"order": "parallel spins", "energy_meV_per_magnetic_atom": 0}, {"order": "spins opposed in none of the Mn–Mn pairs at 3.70 Å, none at 3.72 Å and all at 4.09 Å", "energy_meV_per_magnetic_atom": 15.4}, {"order": "spins opposed in none of the Mn–Mn pairs at 3.70 Å, all at 3.72 Å and none at 4.09 Å", "energy_meV_per_magnetic_atom": 28}, {"order": "spins opposed in half of the Mn–Mn pairs at 3.70 Å, none at 3.72 Å and none at 4.09 Å", "energy_meV_per_magnetic_atom": 28}, {"order": "spins opposed in all of the Mn–Mn pairs at 3.70 Å, none at 3.72 Å and none at 4.09 Å", "energy_meV_per_magnetic_atom": 32}]}, "structure": {"cell": {"a": 5.536, "b": 10.956, "c": 4.085}, "sites": [["Mn", "4g", 0.1977, 0.1375, 0], ["Pd", "2b", 0, 0, 0.5], ["Pd", "4g", 0.2149, 0.382, 0], ["Pd", "4h", 0.0516, 0.7474, 0.5], ["In", "2d", 0, 0.5, 0.5]], "relaxed_in": "r²SCAN", "starting_structure": "a calculated one from the Alexandria database"}, "ground_state": {"method": "r²SCAN", "program": "dft", "energy_above_hull_meV_per_atom": 1}, "notes_on_the_results": {"notes": ["By their coarse meshes of k-points, the list's energies can be several meV off.", "This is the lowest state found from 13 collinear starts. The list's distances and energies, per Mn, are from rougher runs with fewer k-points, on the structure relaxed from parallel spins. With the full k-points, and relaxed only where that promised a gain, the best other state lies 18.1 meV per Mn higher. The list leaves out further states, from +34 up."]}}